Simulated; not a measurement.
{"fragment": "Si2Cl6", "formula": "Si2Cl6", "covered_by": "F*, 15 in the cell, or 12.1 a nm²", "face": "tetragonal MoSi₂(112)", "about": "Part of a network of reactions for the thermal atomic layer deposition of MoSi2 on itself. The slab was cut from the crystal at rev-vdW-DF2's lattice (a = 3.215, c = 7.867 Å), and is 8.3 Å thick, with its lowest 57% of atoms held and Si outermost. In rev-vdW-DF2 it had the lowest surface energy of 19 endings of 9 low-index faces that aren't polar, each in its smallest cell, at chemical potentials midway between those of the film's equilibria with its two neighbouring solids. In rev-vdW-DF2's tests of this slab with Cl, CO and an adatom, a finer k-mesh than the energies' moved an energy of adsorption by up to 0.02 eV (1.8%), a wider cell (where the site was the same) by 0.03 eV (2.3%), and more held layers by 0.09 eV (7.4%), where the percentages are of those energies' mean size. Its outer atoms shift off their symmetric places, in patterns that lie within 0.02 eV a cell of one another. The film is taken to be this form of the crystal, though it may grow in another, or be amorphous.", "method": "Plane-wave PAW DFT in our DFT code. rev-vdW-DF2 made the structures and vibrations, from starts that learned potentials proposed, and r²SCAN+rVV10, optB88-vdW and RPBE are single points on those structures. optB88-vdW is close kin to rev-vdW-DF2, so their agreement shows little. RPBE has no dispersion, so it binds large fragments too weakly, to the slab and to each other. A star marks what is adsorbed. Energies are electronic, with no zero-point energy unless they say so. PET-MAD ran with D3 dispersion. The slab is Mo24Si60, with its lowest 48 atoms held, in a cell of 1.24 nm² by 30 Å, with a dipole correction. Its k-mesh is 2×2 shifted for structures and 3×3 for energies, which are extrapolated from a Gaussian smearing of 0.2 eV. Each energy had a search for lower electronic states. rev-vdW-DF2's also tested for a magnet, and the other methods have spin only where it found one. In a bond or a structure the slab's atoms are marked (s) and the layer's (l), and z is from the slab's highest atom under the layer alone. Atoms count as bonded within 1.22 times the sum of their covalent radii plus 0.1 Å, and hollows of different stacking aren't told apart. Wavenumbers are with the slab held still, so by the reduced mass the stretch of a bond to one of its atoms is too low, by up to about half where that atom is much the lighter. The layer is held still too, so the stretch of a heavy atom's bond to one of its light atoms can be several times too low. The layer's copies are spectators, and whatever the equation names is added to them. Every structure has that same count, which stay whole on the slab but are arranged anew, and its energy is taken against the layer alone, as its own search arranged it, which needn't be the lowest way. What is added can squeeze the spectators into the rest of a small cell, which can cost more than on a wide face at this coverage. Only a metal atom that is added, bare or in a complex, may bond to spectators, and not if one of its ligands is their like. Any other bond to one counts as another species, and so as another step. Whether such a layer would form, or last at a process's temperature, isn't tested here.", "the_layer_alone_in_rev-vdW-DF2": {"copies_by_their_bonds": {"F to 1 Si": 11, "F to 1 Mo and 1 Si": 4}, "it_rebuilds_the_face": "It moves atoms of the slab by up to about 1.6 Å."}, "known_errors": ["Against 9 binding energies of H, O and small molecules on Ru, Rh and Ir, derived from measurements, the mean absolute error was 0.33 eV (29% of the mean size) in rev-vdW-DF2, 0.49 (43%) in r²SCAN+rVV10, 0.33 (29%) in optB88-vdW and 0.29 (25%) in RPBE. In rev-vdW-DF2, all of them were too strong. RPBE's error is mostly that of NH₃ and two alkanes, which it binds too weakly or not at all. In rev-vdW-DF2, 7 differences between them of over 0.2 eV (0.61 on average) were 25% off, and 100% had the right sign. So rev-vdW-DF2 missed our pass mark (0.2 eV and 25%, with differences under 50% off and 85% right in sign). Trends between faces are barely tested. No measured case had a halogen, a precursor or a large ligand, or was on Mo or a compound.", "That check is of clean faces. Among spectators only two values were checked, water's binding among O on Ru and CO's barrier to burning among O on Rh (with 0.44 of a layer, against the measured 0.5), and the mean absolute error was 0.18 eV (20% of the mean size) in rev-vdW-DF2, 0.33 (37%) in r²SCAN+rVV10, 0.18 (21%) in optB88-vdW and 0.27 (30%) in RPBE. These are too few for a pass.", "A lower arrangement may exist. A fragment that is no step's reactant has seldom had such a start.", "Of 161 random states and tops on covered faces, a search twice as long from another seed found one lower by over 0.1 eV for 29 (18%), by 1.12 eV at most, and only a higher one for 25. It found one for 1 of the 2 that had none.", "In 14 random cases with no spin in the narrower cells, VASP's r²SCAN+rVV10 gave the saddles' heights over their two ends within 0.008 eV of this program's on average (1.0% of their mean size), and 0.04 eV at worst."], "search": "The learned potential PET-MAD relaxed 112 starts, and then 64 changes to the lowest. The starts brought the free molecule down onto the layer or into a hole in it, or took its poses from the clean face, so a lower form may lie behind a barrier. Some were set aside, as one of the slab's atoms left its site (3 starts). Another learned potential relaxed the lowest again. DFT relaxed 4 of the proposed structures.", "reaction": "Si2Cl6(g) → Si2Cl6*", "its_energy_eV": {"covered": {"rev-vdW-DF2": -0.58, "r²SCAN+rVV10": -0.72, "optB88-vdW": -0.82, "RPBE": 0.52, "range": "1.34 eV, 203% of their mean size (0.24 eV without RPBE)", "signs": "differ, but only by RPBE's"}, "clean": {"rev-vdW-DF2": -0.58, "r²SCAN+rVV10": -0.6, "optB88-vdW": -0.73, "RPBE": 0.38}}, "rise_from_the_clean_face_eV": {"rev-vdW-DF2": 0.0, "r²SCAN+rVV10": -0.12, "optB88-vdW": -0.09, "RPBE": 0.14, "range": "0.26 eV, of values near zero (0.12 eV without RPBE)", "signs": "differ, but only by RPBE's"}, "in_rev-vdW-DF2": {"bonded": "it lies clear of the slab", "bonded_on_the_clean_face": "no bond to the slab", "bonds_to_the_slab_Å": "none, and the nearest contact is 3.64 Å", "own_bonds_Å": {"Cl1–Si2": 2.04, "Si2–Cl3": 2.07, "Si2–Cl4": 2.05, "Si2–Si5": 2.37, "Si5–Cl6": 2.05, "Si5–Cl7": 2.06, "Si5–Cl8": 2.04}, "bader_charge_e": 0.06, "bader_charges_e": {"Cl1": -0.7, "Si2": 2.15, "Cl3": -0.71, "Cl4": -0.71, "Si5": 2.15, "Cl6": -0.71, "Cl7": -0.71, "Cl8": -0.7}, "work_function_eV": {"the_layer_alone": 6.56, "with_it": 6.23}, "wavenumbers_cm-1": "13 20 23 34 38 45 55 77 82 115 119 129 167 171 197 201 227 326 430 548 564 573 581 587", "to_the_nearest_spectators_Å": ["Cl7–F(l) 3.10", "Cl1–F(l) 3.22", "Cl3–F(l) 3.22"], "structure_Å": "Cl1 0.00 0.00 3.79; Si2 -1.86 -0.81 3.63; Cl3 -1.97 -1.99 1.94; Cl4 -2.24 -2.04 5.22; Si5 -3.47 0.93 3.63; Cl6 -4.32 1.02 5.49; Cl7 -4.96 0.51 2.27; Cl8 -2.63 2.74 3.21; F(l) -6.53 -0.91 0.00; F(l) 0.82 -0.06 0.68; F(l) -4.22 -1.56 -0.32"}, "notes_on_the_results": {"doubts": ["Si2Cl6*, with the layer, moves an atom of the slab by about 1.57 Å, so it doesn't simply lie on the face as that was cut."]}, "run_times": ["a search for a fragment's layers with the learned potential PET-MAD (113 atoms): 2,383 s on 16 vCPUs (AMD EPYC).", "anneals by molecular dynamics, and relaxations with a learned potential, and not DFT (99 atoms): 101 s on one shared H100.", "relaxations with a learned potential, and not DFT, 2 runs (99 to 107 atoms): 1 to 3 s each on one shared H100.", "rev-vdW-DF2 relaxation of a slab in our DFT code, 9 runs (99 to 107 atoms): 66 to 479 s each on 16 vCPUs (AMD EPYC, Intel Xeon).", "rev-vdW-DF2 single point on a slab in our DFT code, with a search for lower electronic states, 4 runs (99 to 107 atoms): 48 to 452 s each on 16 vCPUs (AMD EPYC, Intel Xeon).", "a search for a fragment's poses with the learned potential PET-MAD (92 atoms): 610 s on 16 vCPUs (AMD EPYC).", "a search for a fragment's poses among spectators with the learned potential PET-MAD (107 atoms): 945 s on 16 vCPUs (Intel Xeon).", "r²SCAN+rVV10 single point on a slab in our DFT code, with a search for lower electronic states, 2 runs (99 to 107 atoms): 154 to 211 s each on 16 vCPUs (AMD EPYC).", "optB88-vdW single point on a slab in our DFT code, with a search for lower electronic states, 2 runs (99 to 107 atoms): 45 to 46 s each on 16 vCPUs (AMD EPYC).", "RPBE single point on a slab in our DFT code, with a search for lower electronic states, 2 runs (99 to 107 atoms): 29 to 88 s each on 16 vCPUs (AMD EPYC, Intel Xeon).", "rev-vdW-DF2 force constants of an adsorbate by finite differences in our DFT code, 2 runs (107 atoms): 285 to 459 s each on 16 vCPUs (AMD EPYC, Intel Xeon)."]}